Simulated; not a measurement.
{"material": "amorphous ZrO₂", "defect": "Cd in place of Zr", "method": "These results are calculated by density functional theory, in the hybrid HSE06 unless a key names another functional. The film is modelled by 6 periodic cells, with no surface, which were chosen from 12 for a low energy and a wide gap. First the learned potential PET-MAD-S 1.6 quenched them from the melt at about 70 K/ps, with springs to keep hot anions from pairing. r²SCAN then aged each by keeping whichever of over 100 local disturbances lowered it, and r²SCAN+rVV10 relaxed it to zero stress. Plain r²SCAN then relaxed its atoms once more. Each site is a random Zr atom of a cell. The film only relaxes about the defect, and isn't melted or annealed with it, so an impurity that was there during growth may be bonded otherwise. Our plane-wave PAW DFT code relaxed each charge at fixed volume and spin, first in r²SCAN (500 eV) from distorted starts and from the neighbouring charges' structures, and then in HSE06 (450 eV) from the best of those, at Γ. Spin–orbit coupling and zero-point motion are left out. Charged cells have Kumagai and Oba's correction, and vertical levels that of Gake et al., both in our own code, with the film's dielectric constants from perturbation theory in r²SCAN, at Γ in one to three of its cells.", "known_error": "In our tests, mostly on vacancies, H and main-group guests in oxides and nitrides, a site's thermodynamic level in HSE06 moved by 0.05 eV in VASP at the same structures (root mean square), by 0.2 in a cell four times as large, and by 0.2 with 60% more starts, which moved a mean of six sites by 0.1. Most hardly moved, and a few by 1 eV or more. Those starts moved HSE06's vertical levels by 0.4 eV, and formation energies in both HSE06 and r²SCAN by 0.2, apart from two sites in Si₃N₄. Where we compared them, HSE06's gaps of such cells lay from about 1.5 eV under measured ones (SiO₂ and AlN) to about 1 over (Nb₂O₅), so whether a level near an edge is in a real film's gap isn't settled.", "check_against_measurements": "In HSE06, eleven vertical levels in amorphous oxides were 0.9 eV from measured absorption, photoemission and detrapping energies (root mean square), which misses our bar of 0.6, though an absorption also has the attraction that these leave out. The error in a change was 1.2 eV, against 2.1 for predicting none. HSE06's thermodynamic levels in two silicate glasses failed against redox potentials in melts: under 80% of pairs were in order, and changes were worse than predicting none. A melt compensates each charge and these cells don't, and the errors follow the defect's charge, by about 1 eV for each unit.", "definitions": "A level is the Fermi level at which two relaxed charges are equal in energy, whatever barrier lies between them. A vertical level keeps the atoms of its first charge, and has no attraction between electron and hole. Each method's edges are its own highest filled and lowest empty levels of the same cell with nothing added. They can be tail states, and they and the film's own traps can lie on the miscoordinated atoms that a fast quench leaves. U is the level at which a charge gains an electron less that at which it loses one. It is given only at sites where every carrier is on or beside the defect, and the spin on the Cd changes in both steps with no bond between anions made or broken, so its mean needn't be the difference of the mean levels. A carrier counts as spread if under about half of it lies in a sphere of 15 atoms' volume. So small a cell can't hold a shallow, hydrogen-like state. A state with no unpaired electron is spin-restricted. Each method has its own state of each charge, which is the lowest that it found, except that one with a spread carrier has to be 0.7 eV lower to count, and one with a carrier trapped elsewhere 0.5 eV. Charges that weren't tried can be lower, as the film itself can trap further carriers. A bond is any contact within 0.45 Å of the covalent radii's sum that no third atom bridges at over 80°. Formation energies have the Fermi level at the method's own valence edge, and exchange atoms with hcp Cd and ω-Zr. They leave out what the glass itself gained, where undoing the defect shows a gain. If the Cd held all the change, its formal valence would be the charge plus 4. An atom's spin or share is that in its Voronoi cell.", "charges_tried": ["0", "−1", "−2"], "site": "1 of 6", "place_angstrom": [8.82, 4.11, 3.72], "bonds_of_the_Zr_that_was_there_in_r2scan": "O at 2.02, O at 2.06, O at 2.06, O at 2.11, O at 2.16, O at 2.18 Å", "the_host_cells_atoms_by_number_of_bonds_in_r2scan": {"O": {"2": 1, "3": 48, "4": 23}, "Zr": {"5": 1, "6": 12, "7": 23}}, "structure_before_relaxing_made_from_the_r2scan_host": {"lattice_angstrom": [[10.781, -0.243, 0.271], [-0.239, 11.402, 0.036], [0.272, 0.034, 10.858]], "positions_angstrom": {"O1": [11.08, 0.84, 10.55], "O2": [0.97, 1.37, 7.25], "O3": [10.12, 6.13, 8.56], "O4": [5.57, 4.63, 1.1], "O5": [1.54, 9.35, 1.35], "O6": [9.0, 8.12, 9.72], "O7": [5.75, 11.24, 7.45], "O8": [2.54, 5.81, 5.42], "O9": [9.94, 6.13, 0.72], "O10": [10.01, 3.56, 1.99], "O11": [0.52, 10.02, 9.43], "O12": [8.1, 4.27, 5.64], "O13": [11.04, 8.69, 3.85], "O14": [5.45, 4.95, 3.89], "O15": [10.36, 9.97, 7.36], "O16": [4.99, 7.62, 0.93], "O17": [-0.52, 7.84, 6.15], "O18": [5.62, 1.86, 1.36], "O19": [8.41, 4.07, 10.84], "O20": [6.07, 11.73, 3.92], "O21": [2.15, 5.17, 8.2], "O22": [10.06, 2.67, 4.63], "O23": [7.68, 6.67, 6.72], "O24": [0.89, 3.88, 10.21], "O25": [4.41, 1.62, 6.08], "O26": [2.54, 5.73, 0.32], "O27": [3.29, 10.88, 4.7], "O28": [9.12, -0.2, 4.6], "O29": [1.23, 0.35, 2.14], "O30": [2.76, -0.11, 10.47], "O31": [3.28, 3.02, 0.6], "O32": [5.83, 7.79, 3.59], "O33": [5.27, 1.02, 9.83], "O34": [-0.43, 5.56, 4.37], "O35": [0.93, 6.89, 2.11], "O36": [8.14, 5.87, 2.97], "O37": [4.39, 6.22, 8.71], "O38": [1.71, 8.08, 8.19], "O39": [9.53, 9.22, 1.45], "O40": [6.79, 6.54, 9.44], "O41": [3.18, 8.34, 5.77], "O42": [7.19, 1.91, 5.92], "O43": [7.02, 2.24, 8.62], "O44": [8.09, 4.61, 8.17], "O45": [1.83, 4.36, 2.76], "O46": [7.95, 9.43, 6.35], "O47": [5.34, 3.95, 9.29], "O48": [3.11, 2.7, 8.68], "O49": [8.62, 0.52, 7.54], "O50": [9.14, 12.41, 2.06], "O51": [3.34, 8.42, 10.37], "O52": [5.46, 3.86, 6.73], "O53": [7.6, 7.27, 0.99], "O54": [1.35, 13.51, 4.16], "O55": [4.26, 8.84, 8.1], "O56": [7.71, 1.47, 0.09], "O57": [8.6, 8.17, 4.15], "O58": [2.2, 3.26, 6.22], "O59": [4.01, -0.4, 2.04], "O60": [6.9, -1.09, 1.78], "O61": [2.76, 11.06, 7.49], "O62": [4.19, 2.66, 3.62], "O63": [8.66, 10.75, 9.94], "O64": [9.89, 2.33, 8.91], "O65": [3.8, 6.16, 2.57], "O66": [6.35, 9.64, 9.93], "O67": [5.17, 6.74, 6.21], "O68": [7.3, 2.79, 3.3], "O69": [0.91, -0.24, 4.74], "O70": [3.38, 8.62, 3.16], "O71": [10.54, 3.9, 6.92], "O72": [5.75, 9.67, 5.21], "Zr73": [6.19, 6.28, 2.16], "Zr74": [4.95, 2.17, 7.93], "Zr75": [7.76, 9.18, 0.33], "Zr76": [7.16, 0.15, 9.12], "Zr77": [3.02, 6.83, 7.28], "Zr78": [8.75, 6.02, 10.06], "Zr79": [9.77, 7.43, 2.54], "Zr80": [0.27, 10.77, 0.55], "Zr81": [10.62, 0.96, 3.77], "Zr82": [2.57, 9.82, 9.11], "Zr83": [2.13, -1.22, 3.24], "Zr84": [5.73, 3.05, 4.8], "Zr85": [5.13, 9.99, 3.16], "Zr86": [10.4, 0.12, 8.64], "Zr87": [6.22, 5.5, 7.68], "Zr88": [3.86, 4.08, 2.33], "Zr89": [1.07, 3.33, 8.03], "Zr90": [9.64, 2.4, 0.26], "Zr91": [5.27, 7.92, 9.79], "Zr92": [7.38, -0.11, 5.74], "Zr93": [3.96, 6.89, 4.46], "Zr94": [7.01, 7.96, 5.35], "Zr95": [8.51, 2.8, 7.26], "Zr96": [2.76, 7.63, 1.37], "Zr97": [10.51, 8.19, 8.39], "Zr98": [3.4, 4.5, 9.7], "Zr99": [1.14, 4.1, 4.72], "Zr100": [0.68, 5.1, 1.08], "Zr101": [4.07, 1.07, 11.47], "Zr102": [4.12, 10.05, 6.43], "Zr103": [6.63, 3.13, 10.69], "Zr104": [2.4, 1.22, 5.74], "Zr105": [7.3, 1.0, 2.21], "Zr106": [9.49, 5.68, 6.56], "Zr107": [9.9, 9.42, 5.4], "Cd108": [8.82, 4.11, 3.72]}}, "gap_in_hse06_ev": 5.28, "gap_in_r2scan_ev": 4.11, "levels": [{"charges": "0/−1", "above_valence_edge_in_hse06_ev": 2.67, "below_conduction_edge_in_hse06_ev": 2.61, "above_valence_edge_in_r2scan_ev": 1.67, "notes_on_hse06": ["Here the spin changes on the atoms beside the Cd, and hardly on the Cd itself."]}, {"charges": "−1/−2", "above_valence_edge_in_hse06_ev": 1.41, "below_conduction_edge_in_hse06_ev": 3.87, "above_valence_edge_in_r2scan_ev": 0.7, "notes_on_hse06": ["Here the spin changes on the atoms beside the Cd, and hardly on the Cd itself."]}, {"charges": "0/−2", "above_valence_edge_in_hse06_ev": 2.04, "below_conduction_edge_in_hse06_ev": 3.24, "above_valence_edge_in_r2scan_ev": 1.18}], "vertical_levels": [{"from_charge": "−1", "to_charge": "0", "above_valence_edge_in_hse06_ev": 0.08, "below_conduction_edge_in_hse06_ev": 5.2}, {"from_charge": "−1", "to_charge": "−2", "above_valence_edge_in_hse06_ev": 3.0, "below_conduction_edge_in_hse06_ev": 2.28}, {"from_charge": "−2", "to_charge": "−1", "above_valence_edge_in_hse06_ev": 0.28, "below_conduction_edge_in_hse06_ev": 5.0}], "states_in_hse06": [{"charge": "0", "unpaired_electrons": 0, "carriers": "on or beside the defect", "lowest_of_the_charges_tried_at_fermi_levels": "below 2.04 eV", "formation_energy_in_r2scan_ev": 9.29, "bonds_of_the_added_Cd": "O at 2.23, O at 2.25, O at 2.29, O at 2.33, O at 2.35, O at 2.43, O at 2.43 Å", "new_bonds_between_anions": ["O9–O36 at 1.45 Å"], "other_minima": [{"uncorrected_energy_over_this_in_hse06_ev": 0.88, "unpaired_electrons": 0}, {"uncorrected_energy_over_this_in_hse06_ev": 1.78, "unpaired_electrons": 2, "carriers": "some trapped elsewhere in the film"}], "unpaired_electrons_tried_in_either_method": [0, 2], "starts": {"HSE06": 3, "r²SCAN": 19}, "largest_force_ev_per_angstrom": 0.019, "relaxed_positions_of_atoms_that_moved_over_0.15_angstrom": {"O5": [1.28, 9.22, 1.44], "O7": [5.91, 11.04, 7.41], "O9": [10.05, 6.18, 0.62], "O10": [10.33, 3.22, 1.98], "O12": [8.12, 4.21, 5.81], "O13": [11.31, 8.69, 4.11], "O14": [6.85, 5.33, 3.72], "O20": [6.18, 11.63, 3.88], "O22": [10.21, 2.65, 4.75], "O25": [4.24, 1.17, 6.45], "O26": [2.67, 5.57, 0.47], "O32": [5.84, 7.9, 3.45], "O33": [5.2, 0.92, 9.7], "O34": [-0.27, 5.61, 4.52], "O35": [1.19, 6.79, 2.16], "O36": [9.62, 5.87, 1.97], "O40": [6.72, 6.63, 9.31], "O46": [7.98, 9.39, 6.15], "O50": [9.24, 12.17, 1.94], "O53": [7.53, 7.13, 0.91], "O54": [1.53, 13.5, 4.12], "O57": [8.79, 8.04, 4.03], "O61": [2.44, 10.79, 7.39], "O62": [4.63, 3.35, 3.86], "O65": [4.03, 6.05, 2.74], "O67": [5.25, 6.73, 6.01], "O68": [7.53, 2.62, 3.21], "Zr78": [8.59, 6.0, 9.93], "Zr79": [10.36, 7.79, 2.59], "Zr80": [0.17, 10.89, 0.57], "Zr84": [6.42, 3.47, 4.72], "Zr93": [3.89, 7.09, 4.52], "Zr94": [7.09, 7.89, 5.16], "Zr100": [0.74, 5.0, 1.19], "Zr102": [4.14, 10.23, 6.48], "Cd108": [9.01, 4.24, 3.55]}}, {"charge": "−1", "unpaired_electrons": 1, "carriers": "on or beside the defect", "formation_energy_in_r2scan_ev": 10.95, "correction_included_in_hse06_ev": 0.09, "bonds_of_the_added_Cd": "O at 2.20, O at 2.21, O at 2.23, O at 2.24, O at 2.31, O at 2.35 Å", "atoms_with_most_spin": [{"atom": "O36", "spin": 0.81, "from_the_added_atom_angstrom": 2.2, "bonds": "Zr at 2.17, Cd at 2.20, Zr at 2.40 Å"}, {"atom": "O9", "spin": 0.13, "from_the_added_atom_angstrom": 3.7, "bonds": "Zr at 2.08, Zr at 2.19, Zr at 2.30 Å"}], "other_minima": [{"uncorrected_energy_over_this_in_hse06_ev": 0.19, "unpaired_electrons": 1}, {"uncorrected_energy_over_this_in_hse06_ev": 0.79, "unpaired_electrons": 1}, {"uncorrected_energy_over_this_in_hse06_ev": 2.2, "unpaired_electrons": 1, "carriers": "some trapped elsewhere in the film"}], "unpaired_electrons_tried_in_either_method": [1], "starts": {"HSE06": 4, "r²SCAN": 15}, "largest_force_ev_per_angstrom": 0.034, "relaxed_positions_of_atoms_that_moved_over_0.15_angstrom": {"O5": [1.41, 9.23, 1.39], "O7": [5.87, 11.08, 7.44], "O10": [10.22, 3.42, 1.87], "O13": [11.15, 8.69, 3.96], "O14": [6.34, 5.46, 4.03], "O22": [10.24, 2.64, 4.7], "O25": [4.24, 1.19, 6.41], "O26": [2.63, 5.61, 0.43], "O32": [5.84, 7.96, 3.48], "O34": [-0.22, 5.6, 4.59], "O35": [1.03, 6.79, 2.16], "O36": [8.53, 6.09, 2.65], "O53": [7.44, 7.27, 0.82], "O54": [1.53, 13.45, 4.1], "O61": [2.46, 10.78, 7.41], "O62": [4.5, 3.3, 3.85], "O65": [3.96, 6.07, 2.72], "Zr79": [10.07, 7.61, 2.54], "Zr84": [6.27, 3.53, 4.75], "Zr93": [3.96, 7.05, 4.51], "Zr102": [4.12, 10.21, 6.48], "Cd108": [9.03, 4.17, 3.61]}}, {"charge": "−2", "unpaired_electrons": 0, "lowest_of_the_charges_tried_at_fermi_levels": "above 2.04 eV", "formation_energy_in_r2scan_ev": 11.65, "correction_included_in_hse06_ev": 0.28, "bonds_of_the_added_Cd": "O at 2.15, O at 2.21, O at 2.24, O at 2.25, O at 2.35, O at 2.37 Å", "unpaired_electrons_tried_in_either_method": [0], "starts": {"HSE06": 2, "r²SCAN": 9}, "largest_force_ev_per_angstrom": 0.033, "relaxed_positions_of_atoms_that_moved_over_0.15_angstrom": {"O4": [5.62, 4.62, 1.24], "O8": [2.7, 5.84, 5.44], "O10": [10.21, 3.43, 1.84], "O14": [5.96, 5.46, 4.14], "O22": [10.21, 2.67, 4.64], "O25": [4.23, 1.22, 6.38], "O26": [2.62, 5.61, 0.41], "O32": [5.87, 7.96, 3.5], "O34": [-0.22, 5.62, 4.58], "O36": [8.3, 6.1, 2.86], "O53": [7.51, 7.29, 0.84], "O54": [1.5, 13.45, 4.09], "O61": [2.48, 10.78, 7.41], "O62": [4.43, 3.18, 3.82], "O65": [3.88, 6.08, 2.68], "Zr84": [6.17, 3.51, 4.77], "Cd108": [8.98, 4.2, 3.56]}}]}